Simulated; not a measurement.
{"material": "amorphous Ti₀.₉Si₀.₁O₂ on Si₃Ge", "family": "amorphous insulators on silicon, germanium and other cubic channels", "design": {"channel": "Si3Ge", "host": "Ti", "guest": "Si", "share": 0.1, "nitrogen": 0}, "what": "one periodic stack of amorphous Ti₀.₉Si₀.₁O₂ and Si₃Ge(001), with two interfaces", "formula": "Ti36Ge24O96Si68", "method": "A stack is periodic, with two abrupt interfaces on Si₃Ge(001), and has no native oxide, interlayer, hydrogen or fixed charge. The insulator has just enough extra anions to take the electrons of the faces' cut bonds. The channel is an unstrained, ordered cell of eight atoms, and not a random alloy. The insulator was melted and quenched between the faces by the learned potential PET-MAD, with every mass set to 25 u, under restraints that keep the channel whole, its back bonds free of anions, the anions apart and the film unpolarised. Then r²SCAN relaxed it for up to about eight steps at one k-point, with the channel's inner planes held, and lined up the two sides by the potentials at their atoms. The insulator's edges are medians over 6 cells of the glass alone, which PET-MAD quenched and r²SCAN relaxed. They are from PBE0 with 1/ε∞ of exact exchange, in one snapshot of PET-MAD's zero-point and 300 K vibrations. The channel's edges are HSE06's at r²SCAN's lattice, with the valence edge raised as spin–orbit coupling raises r²SCAN's. The code is our DFT code, but for the channel's lattice and spin–orbit shift and the glass's ε∞, which are VASP's.", "check_against_measurements": {"summary": "This method failed its check, against internal photoemission from one group on 12 channels and photoemission from seven groups on silicon. Between channels, a change in the insulator's conduction edge over the channel's valence edge was 0.68 eV off (root mean square), where 0.5 was allowed and predicting no change gives 0.70. A change of insulator was 0.69 eV off for electrons, against 0.64, and 0.87 for holes, against 0.92. Without silica, both were about twice as far off as predicting no change. Against internal photoemission, the conduction edges of insulators other than silica lay 0.5 eV too low on silicon, on average, and 0.5 eV too high on germanium. Barriers for holes were 0.7 eV too high on average, and Al₂O₃'s and HfO₂'s on silicon 0.9 to 2.3 eV too high. Nine of the alloy channels weren't compared, SiGe among them. The channel's gap, which the barrier for electrons subtracts, is unchecked, as are the density, the permittivity and the bonds.", "properties": {}}, "caveats": ["The potential feels no long-range field, and it sets where the ions near the interface end up, and so the interface's dipole. Melting eight pairs again in r²SCAN moved their mean barriers by up to 0.7 eV, and the standard errors leave that out.", "A stack has a gap if r²SCAN gives it over 0.3 eV at its one k-point. The others are averaged in, and the mean is unsound if they are the majority.", "By our own rule, a cell is partly crystallised if its cations' strongest Bragg peak is over half a perfect crystal's. Glassy ones have 0.15 to 0.4 of it, and some lie between.", "The hybrid's gaps of these glasses can miss those of real films by about 2 eV either way. Silica's is 9.9 eV against a measured 8.9 (Afanas'ev and Stesmans, 2000)."], "against_photoemission": "This very pair wasn't compared. In the check's TiO₂ on Si, the barrier for holes is 1.13 eV above one group's measured value. This design may miss by another amount.", "this_stack": {"electron_barrier_ev": 0.236, "hole_barrier_ev": 3.85, "r2scan_gap_at_one_k_point_ev": 0.051}, "mean_of_all_stacks": {"electron_barrier_ev": 0.459, "hole_barrier_ev": 3.626, "percent_with_a_gap": 50.0}, "partly_crystallised": false, "strongest_bragg_peak_of_the_cations": 0.214, "mean_atom_of_the_channel_faces": {"bonds_to_insulator_anions": 2.062, "bonds_to_insulator_cations": 0.0, "bonds_along_the_face": 0.0, "share_with_under_four_bonds": 0.0}, "largest_force_left_ev_angstrom": 0.107, "quench_ps": 13.8, "structure_from_learned_potential": {"lattice_angstrom": [[10.99, 0.0, 0.0], [0.0, 10.99, 0.0], [0.0, 0.0, 31.483]], "sites_fractional": [["Si", 0.0272, 0.0183, 0.4341], ["Si", 0.2213, 0.2325, 0.4382], ["Si", 0.9645, 0.5079, 0.4384], ["Si", 0.249, 0.7711, 0.4368], ["Si", 0.4532, 0.9817, 0.4412], ["Si", 0.7836, 0.2805, 0.4427], ["Si", 0.5209, 0.5205, 0.4372], ["Si", 0.7265, 0.7238, 0.4391], ["Ge", 0.1136, 0.3835, 0.3978], ["Si", 0.3691, 0.131, 0.3947], ["Ge", 0.1217, 0.8759, 0.3887], ["Si", 0.3722, 0.6282, 0.3966], ["Ge", 0.6272, 0.3707, 0.3968], ["Si", 0.8799, 0.1338, 0.3966], ["Ge", 0.6161, 0.879, 0.4005], ["Si", 0.8622, 0.6302, 0.3896], ["Si", 0.9998, 0.2531, 0.3501], ["Ge", 0.2538, 0.0037, 0.3476], ["Si", 0.9956, 0.7481, 0.3481], ["Ge", 0.2495, 0.5005, 0.3516], ["Si", 0.5001, 0.2491, 0.3513], ["Ge", 0.7494, 0.0025, 0.3534], ["Si", 0.4979, 0.7519, 0.3515], ["Ge", 0.7458, 0.4954, 0.348], ["Si", 0.1236, 0.1264, 0.3055], ["Si", 0.3764, 0.3736, 0.3055], ["Si", 0.1236, 0.6264, 0.3055], ["Si", 0.3764, 0.8736, 0.3055], ["Si", 0.6236, 0.1264, 0.3055], ["Si", 0.8764, 0.3736, 0.3055], ["Si", 0.6236, 0.6264, 0.3055], ["Si", 0.8764, 0.8736, 0.3055], ["Si", 0.9986, 0.0014, 0.2628], ["Si", 0.2514, 0.2486, 0.2628], ["Si", 0.9986, 0.5014, 0.2628], ["Si", 0.2514, 0.7486, 0.2628], ["Si", 0.4986, 0.0014, 0.2628], ["Si", 0.7514, 0.2486, 0.2628], ["Si", 0.4986, 0.5014, 0.2628], ["Si", 0.7514, 0.7486, 0.2628], ["Ge", 0.1236, 0.3736, 0.2191], ["Si", 0.3764, 0.1264, 0.2191], ["Ge", 0.1236, 0.8736, 0.2191], ["Si", 0.3764, 0.6264, 0.2191], ["Ge", 0.6236, 0.3736, 0.2191], ["Si", 0.8764, 0.1264, 0.2191], ["Ge", 0.6236, 0.8736, 0.2191], ["Si", 0.8764, 0.6264, 0.2191], ["Si", 0.9986, 0.2486, 0.1745], ["Ge", 0.2514, 0.0014, 0.1745], ["Si", 0.9986, 0.7486, 0.1745], ["Ge", 0.2514, 0.5014, 0.1745], ["Si", 0.4986, 0.2486, 0.1745], ["Ge", 0.7514, 0.0014, 0.1745], ["Si", 0.4986, 0.7486, 0.1745], ["Ge", 0.7514, 0.5014, 0.1745], ["Si", 0.1236, 0.1264, 0.1309], ["Si", 0.3764, 0.3736, 0.1309], ["Si", 0.1236, 0.6264, 0.1309], ["Si", 0.3764, 0.8736, 0.1309], ["Si", 0.6236, 0.1264, 0.1309], ["Si", 0.8764, 0.3736, 0.1309], ["Si", 0.6236, 0.6264, 0.1309], ["Si", 0.8764, 0.8736, 0.1309], ["Si", 0.0038, 0.9969, 0.0884], ["Si", 0.2536, 0.2508, 0.0888], ["Si", 0.0008, 0.4986, 0.0877], ["Si", 0.2513, 0.7527, 0.0863], ["Si", 0.5022, 0.9941, 0.0899], ["Si", 0.7509, 0.2507, 0.0873], ["Si", 0.5005, 0.4978, 0.0873], ["Si", 0.7574, 0.746, 0.0876], ["Ge", 0.1284, 0.3741, 0.044], ["Si", 0.3794, 0.1205, 0.0494], ["Ge", 0.1074, 0.8578, 0.0409], ["Si", 0.3901, 0.6334, 0.0441], ["Ge", 0.6123, 0.3608, 0.0418], ["Si", 0.8867, 0.1309, 0.0466], ["Ge", 0.6247, 0.8662, 0.0457], ["Si", 0.8841, 0.6248, 0.0425], ["Si", 0.0301, 0.226, 0.0011], ["Ge", 0.2366, 0.0117, 0.0055], ["Si", 0.0132, 0.6656, 0.9832], ["Ge", 0.2446, 0.5252, 0.0027], ["Si", 0.5146, 0.2025, 0.9994], ["Ge", 0.7413, 0.0145, 0.0075], ["Si", 0.5352, 0.7253, 0.9969], ["Ge", 0.7339, 0.5052, 0.0026], ["O", 0.6236, 0.6215, 0.4525], ["O", 0.404, 0.3627, 0.7922], ["O", 0.7776, 0.0353, 0.5594], ["O", 0.4982, 0.7876, 0.9522], ["O", 0.0438, 0.0514, 0.5868], ["O", 0.4469, 0.3627, 0.5582], ["Ti", 0.7745, 0.7309, 0.8515], ["O", 0.9387, 0.8428, 0.7256], ["O", 0.7372, 0.9402, 0.7249], ["O", 0.4553, 0.503, 0.8798], ["O", 0.3124, 0.4631, 0.6308], ["Ti", 0.3833, 0.1005, 0.9195], ["O", 0.3925, 0.7762, 0.6512], ["O", 0.2779, 0.3822, 0.8581], ["O", 0.9962, 0.2053, 0.5273], ["O", 0.1613, 0.7522, 0.7151], ["O", 0.3234, 0.8428, 0.5496], ["O", 0.3228, 0.6943, 0.9014], ["O", 0.7536, 0.221, 0.489], ["Ti", 0.8216, 0.8174, 0.6852], ["O", 0.5433, 0.5699, 0.6135], ["Ti", 0.2414, 0.7435, 0.8501], ["O", 0.6311, 0.6197, 0.984], ["O", 0.5104, 0.9158, 0.7228], ["O", 0.4622, 0.4469, 0.4762], ["O", 0.1935, 0.3732, 0.5573], ["O", 0.0418, 0.1297, 0.8367], ["O", 0.4223, 0.0427, 0.7978], ["O", 0.9624, 0.4193, 0.8907], ["O", 0.5934, 0.4834, 0.8214], ["Si", 0.0078, 0.5227, 0.8574], ["O", 0.7836, 0.4432, 0.9523], ["Ti", 0.4953, 0.7414, 0.7263], ["O", 0.687, 0.198, 0.7219], ["Ti", 0.2502, 0.6675, 0.7574], ["Si", 0.8995, 0.8867, 0.9306], ["O", 0.6268, 0.7378, 0.6844], ["Ti", 0.3822, 0.0004, 0.5409], ["O", 0.8994, 0.1613, 0.6671], ["O", 0.3379, 0.3383, 0.7041], ["Ti", 0.8353, 0.1803, 0.5384], ["Ti", 0.2446, 0.391, 0.798], ["O", 0.7664, 0.793, 0.8008], ["O", 0.1262, 0.8473, 0.6291], ["Ti", 0.8066, 0.9524, 0.7808], ["O", 0.2713, 0.294, 0.4813], ["Ti", 0.4616, 0.3555, 0.847], ["O", 0.528, 0.3158, 0.6487], ["Ti", 0.617, 0.0465, 0.705], ["O", 0.6256, 0.821, 0.5971], ["Ti", 0.3439, 0.4109, 0.5163], ["O", 0.6389, 0.0395, 0.6498], ["Ti", 0.0624, 0.861, 0.7644], ["O", 0.3781, 0.6128, 0.7126], ["O", 0.4335, 0.223, 0.957], ["O", 0.3554, 0.8703, 0.447], ["Ti", 0.9707, 0.7714, 0.4934], ["O", 0.1775, 0.8878, 0.8636], ["O", 0.0008, 0.294, 0.7482], ["O", 0.5531, 0.6805, 0.7747], ["O", 0.0003, 0.531, 0.9611], ["O", 0.1324, 0.1291, 0.987], ["O", 0.9689, 0.2898, 0.9597], ["Ti", 0.6541, 0.984, 0.595], ["O", 0.3525, 0.8117, 0.7554], ["Si", 0.925, 0.4196, 0.9405], ["O", 0.8641, 0.3785, 0.6825], ["Ti", 0.4748, 0.8085, 0.8951], ["Ti", 0.4973, 0.2915, 0.7043], ["O", 0.8059, 0.7627, 0.4806], ["O", 0.0392, 0.4482, 0.8126], ["O", 0.462, 0.0295, 0.4899], ["Ti", 0.6504, 0.3744, 0.7824], ["O", 0.6283, 0.1155, 0.9858], ["O", 0.3317, 0.9907, 0.9595], ["Ti", 0.2781, 0.4837, 0.6926], ["O", 0.173, 0.7514, 0.4823], ["O", 0.9622, 0.5349, 0.7377], ["O", 0.1601, 0.0026, 0.7635], ["O", 0.6853, 0.0206, 0.8126], ["Ti", 0.9518, 0.5278, 0.6786], ["O", 0.7995, 0.9391, 0.9625], ["Ti", 0.4931, 0.6301, 0.8259], ["O", 0.8733, 0.3967, 0.4531], ["Ti", 0.2326, 0.7055, 0.5382], ["O", 0.234, 0.1235, 0.8972], ["O", 0.509, 0.0333, 0.5754], ["O", 0.1395, 0.735, 0.7969], ["O", 0.4626, 0.1283, 0.719], ["O", 0.3279, 0.6002, 0.8121], ["O", 0.2768, 0.9761, 0.692], ["Ti", 0.9973, 0.9046, 0.5983], ["O", 0.8658, 0.6637, 0.6703], ["Si", 0.9554, 0.4221, 0.7697], ["O", 0.2071, 0.5, 0.7498], ["O", 0.8152, 0.389, 0.7814], ["Ti", 0.1082, 0.0341, 0.8783], ["O", 0.8629, 0.895, 0.6372], ["O", 0.9653, 0.469, 0.6178], ["O", 0.1592, 0.6633, 0.9915], ["Ti", 0.125, 0.1987, 0.5639], ["O", 0.1965, 0.2438, 0.7844], ["O", 0.9974, 0.9906, 0.9181], ["Ti", 0.1383, 0.4677, 0.6042], ["O", 0.4624, 0.203, 0.8731], ["O", 0.8151, 0.2744, 0.5853], ["O", 0.4882, 0.9783, 0.8873], ["Ti", 0.8572, 0.2208, 0.7162], ["Ti", 0.2396, 0.8331, 0.6693], ["O", 0.4036, 0.7931, 0.8395], ["O", 0.9929, 0.602, 0.4769], ["O", 0.2632, 0.1101, 0.5512], ["Ti", 0.9184, 0.3002, 0.6294], ["Ti", 0.5382, 0.0844, 0.8331], ["O", 0.9992, 0.803, 0.5485], ["O", 0.9629, 0.9165, 0.8045], ["O", 0.0813, 0.2741, 0.6161], ["O", 0.2794, 0.4707, 0.9502], ["O", 0.8267, 0.8424, 0.8883], ["Ti", 0.4651, 0.424, 0.6107], ["O", 0.9844, 0.9294, 0.4723], ["O", 0.9696, 0.7679, 0.9496], ["O", 0.1359, 0.5889, 0.8715], ["O", 0.8942, 0.6137, 0.8504], ["O", 0.9011, 0.0982, 0.758], ["Ti", 0.3655, 0.989, 0.7429], ["Ti", 0.0644, 0.1397, 0.7807], ["O", 0.6016, 0.7153, 0.8685], ["O", 0.3219, 0.5803, 0.5228], ["O", 0.1247, 0.5143, 0.6693], ["O", 0.5785, 0.411, 0.7327], ["Ti", 0.5431, 0.7242, 0.6329], ["Ti", 0.2936, 0.5191, 0.897], ["O", 0.595, 0.2467, 0.8145], ["O", 0.1305, 0.1172, 0.4499], ["O", 0.1547, 0.6164, 0.581]]}, "structure_after_r2scan": {"lattice_angstrom": [[10.99, 0.0, 0.0], [0.0, 10.99, 0.0], [0.0, 0.0, 31.483]], "sites_fractional": [["Si", 0.0286, 0.0132, 0.4319], ["Si", 0.2207, 0.2268, 0.4368], ["Si", 0.9648, 0.4989, 0.4358], ["Si", 0.252, 0.7682, 0.4334], ["Si", 0.454, 0.9783, 0.4394], ["Si", 0.7892, 0.2704, 0.443], ["Si", 0.5213, 0.5191, 0.4355], ["Si", 0.7274, 0.7181, 0.4372], ["Ge", 0.1153, 0.3792, 0.397], ["Si", 0.3711, 0.1294, 0.3943], ["Ge", 0.1221, 0.8723, 0.3865], ["Si", 0.3739, 0.6253, 0.3949], ["Ge", 0.6279, 0.3638, 0.3981], ["Si", 0.8815, 0.1299, 0.3954], ["Ge", 0.6183, 0.877, 0.4005], ["Si", 0.8628, 0.625, 0.3885], ["Si", 0.9996, 0.2517, 0.3495], ["Ge", 0.2543, 0.0038, 0.347], ["Si", 0.9935, 0.7453, 0.3471], ["Ge", 0.2493, 0.499, 0.3506], ["Si", 0.5, 0.2482, 0.3507], ["Ge", 0.7494, 0.0012, 0.3526], ["Si", 0.4985, 0.7517, 0.351], ["Ge", 0.7431, 0.4914, 0.3478], ["Si", 0.1236, 0.1264, 0.3055], ["Si", 0.3764, 0.3736, 0.3055], ["Si", 0.1236, 0.6264, 0.3055], ["Si", 0.3764, 0.8736, 0.3055], ["Si", 0.6236, 0.1264, 0.3055], ["Si", 0.8764, 0.3736, 0.3055], ["Si", 0.6236, 0.6264, 0.3055], ["Si", 0.8764, 0.8736, 0.3055], ["Si", 0.9986, 0.0014, 0.2628], ["Si", 0.2514, 0.2486, 0.2628], ["Si", 0.9986, 0.5014, 0.2628], ["Si", 0.2514, 0.7486, 0.2628], ["Si", 0.4986, 0.0014, 0.2628], ["Si", 0.7514, 0.2486, 0.2628], ["Si", 0.4986, 0.5014, 0.2628], ["Si", 0.7514, 0.7486, 0.2628], ["Ge", 0.1236, 0.3736, 0.2191], ["Si", 0.3764, 0.1264, 0.2191], ["Ge", 0.1236, 0.8736, 0.2191], ["Si", 0.3764, 0.6264, 0.2191], ["Ge", 0.6236, 0.3736, 0.2191], ["Si", 0.8764, 0.1264, 0.2191], ["Ge", 0.6236, 0.8736, 0.2191], ["Si", 0.8764, 0.6264, 0.2191], ["Si", 0.9986, 0.2486, 0.1745], ["Ge", 0.2514, 0.0014, 0.1745], ["Si", 0.9986, 0.7486, 0.1745], ["Ge", 0.2514, 0.5014, 0.1745], ["Si", 0.4986, 0.2486, 0.1745], ["Ge", 0.7514, 0.0014, 0.1745], ["Si", 0.4986, 0.7486, 0.1745], ["Ge", 0.7514, 0.5014, 0.1745], ["Si", 0.1236, 0.1264, 0.1309], ["Si", 0.3764, 0.3736, 0.1309], ["Si", 0.1236, 0.6264, 0.1309], ["Si", 0.3764, 0.8736, 0.1309], ["Si", 0.6236, 0.1264, 0.1309], ["Si", 0.8764, 0.3736, 0.1309], ["Si", 0.6236, 0.6264, 0.1309], ["Si", 0.8764, 0.8736, 0.1309], ["Si", 0.0028, 0.999, 0.0882], ["Si", 0.253, 0.2512, 0.0886], ["Si", 0.9994, 0.4992, 0.088], ["Si", 0.2481, 0.7559, 0.086], ["Si", 0.5005, 0.9953, 0.0897], ["Si", 0.7489, 0.2518, 0.087], ["Si", 0.4996, 0.4985, 0.0872], ["Si", 0.7556, 0.7472, 0.0876], ["Ge", 0.1263, 0.3749, 0.0437], ["Si", 0.3763, 0.1194, 0.0484], ["Ge", 0.1003, 0.8576, 0.0397], ["Si", 0.3877, 0.6355, 0.0444], ["Ge", 0.6094, 0.3617, 0.0406], ["Si", 0.8845, 0.1318, 0.0462], ["Ge", 0.6233, 0.8682, 0.0451], ["Si", 0.8802, 0.6235, 0.043], ["Si", 0.0274, 0.2273, 0.001], ["Ge", 0.2313, 0.0121, 0.0058], ["Si", 0.0096, 0.6664, 0.9854], ["Ge", 0.2421, 0.5278, 0.0039], ["Si", 0.512, 0.2016, 0.9995], ["Ge", 0.7402, 0.0158, 0.007], ["Si", 0.5323, 0.726, 0.9974], ["Ge", 0.731, 0.5075, 0.0026], ["O", 0.624, 0.6181, 0.4518], ["O", 0.3931, 0.3553, 0.7941], ["O", 0.7584, 0.0151, 0.5509], ["O", 0.4925, 0.7893, 0.9522], ["O", 0.999, 0.054, 0.5669], ["O", 0.4368, 0.3524, 0.5555], ["Ti", 0.7654, 0.7337, 0.8527], ["O", 0.9942, 0.8814, 0.7], ["O", 0.7582, 0.9172, 0.7193], ["O", 0.4439, 0.5135, 0.8798], ["O", 0.308, 0.4403, 0.6309], ["Ti", 0.377, 0.1008, 0.9188], ["O", 0.374, 0.7648, 0.6424], ["O", 0.2696, 0.3884, 0.8599], ["O", 0.0023, 0.2253, 0.518], ["O", 0.1675, 0.7348, 0.7088], ["O", 0.3141, 0.8337, 0.5447], ["O", 0.3118, 0.7029, 0.9003], ["O", 0.7689, 0.2046, 0.4891], ["Ti", 0.8604, 0.8293, 0.6758], ["O", 0.5278, 0.5547, 0.6068], ["Ti", 0.2342, 0.7458, 0.8461], ["O", 0.6294, 0.6229, 0.9831], ["O", 0.5298, 0.8941, 0.7233], ["O", 0.4579, 0.4492, 0.4749], ["O", 0.1894, 0.3761, 0.5548], ["O", 0.0191, 0.1018, 0.8363], ["O", 0.4186, 0.0391, 0.7928], ["O", 0.9587, 0.4246, 0.8909], ["O", 0.5813, 0.4742, 0.8251], ["Si", 0.999, 0.527, 0.8569], ["O", 0.7812, 0.4459, 0.9519], ["Ti", 0.4998, 0.7167, 0.7261], ["O", 0.6912, 0.1769, 0.7117], ["Ti", 0.2504, 0.6549, 0.7545], ["Si", 0.8962, 0.8845, 0.9313], ["O", 0.6003, 0.7032, 0.6789], ["Ti", 0.3726, 0.992, 0.5372], ["O", 0.9153, 0.1482, 0.6657], ["O", 0.3529, 0.3221, 0.7049], ["Ti", 0.8548, 0.1523, 0.537], ["Ti", 0.2348, 0.3895, 0.8007], ["O", 0.7508, 0.7941, 0.8019], ["O", 0.1341, 0.8774, 0.6196], ["Ti", 0.7961, 0.9458, 0.7777], ["O", 0.2647, 0.2876, 0.4814], ["Ti", 0.4505, 0.3588, 0.8485], ["O", 0.5369, 0.3043, 0.6455], ["Ti", 0.6275, 0.0226, 0.6983], ["O", 0.6154, 0.7998, 0.5911], ["Ti", 0.3387, 0.4107, 0.513], ["O", 0.6526, 0.0056, 0.6442], ["Ti", 0.0761, 0.8619, 0.7524], ["O", 0.3792, 0.5932, 0.7105], ["O", 0.4321, 0.2202, 0.956], ["O", 0.355, 0.8684, 0.4455], ["Ti", 0.9763, 0.7619, 0.4873], ["O", 0.1708, 0.8896, 0.86], ["O", 0.9913, 0.2893, 0.749], ["O", 0.5557, 0.659, 0.7754], ["O", 0.9997, 0.5303, 0.9627], ["O", 0.1305, 0.1316, 0.9863], ["O", 0.9667, 0.2905, 0.959], ["Ti", 0.6434, 0.962, 0.5871], ["O", 0.3582, 0.7967, 0.7516], ["Si", 0.9231, 0.4221, 0.9413], ["O", 0.8641, 0.3652, 0.6799], ["Ti", 0.4637, 0.8099, 0.8959], ["Ti", 0.5128, 0.272, 0.7006], ["O", 0.8103, 0.7548, 0.4784], ["O", 0.0332, 0.4518, 0.8122], ["O", 0.461, 0.0256, 0.4886], ["Ti", 0.6457, 0.3736, 0.785], ["O", 0.6254, 0.115, 0.9852], ["O", 0.3205, 0.9914, 0.9568], ["Ti", 0.2803, 0.4622, 0.6932], ["O", 0.1704, 0.7472, 0.4771], ["O", 0.9551, 0.5256, 0.7357], ["O", 0.1513, 0.0072, 0.7622], ["O", 0.674, 0.017, 0.8095], ["Ti", 0.9518, 0.5168, 0.6765], ["O", 0.7922, 0.9414, 0.9603], ["Ti", 0.4858, 0.6293, 0.8278], ["O", 0.8719, 0.3919, 0.452], ["Ti", 0.2142, 0.7041, 0.5362], ["O", 0.2295, 0.1291, 0.8937], ["O", 0.4925, 0.0171, 0.5751], ["O", 0.1448, 0.74, 0.7907], ["O", 0.4743, 0.1036, 0.7099], ["O", 0.3219, 0.5956, 0.8101], ["O", 0.28, 0.9586, 0.6924], ["Ti", 0.0035, 0.903, 0.5862], ["O", 0.8815, 0.6666, 0.6706], ["Si", 0.9482, 0.4186, 0.77], ["O", 0.205, 0.486, 0.7491], ["O", 0.8103, 0.3922, 0.7852], ["Ti", 0.1053, 0.0317, 0.8797], ["O", 0.8713, 0.8793, 0.6213], ["O", 0.964, 0.4578, 0.616], ["O", 0.1578, 0.6639, 0.9904], ["Ti", 0.1262, 0.2112, 0.5538], ["O", 0.1782, 0.242, 0.7916], ["O", 0.0015, 0.9836, 0.9209], ["Ti", 0.1384, 0.4623, 0.6042], ["O", 0.4608, 0.2041, 0.871], ["O", 0.8218, 0.247, 0.5834], ["O", 0.4767, 0.9788, 0.885], ["Ti", 0.8597, 0.2112, 0.7125], ["Ti", 0.2322, 0.829, 0.6631], ["O", 0.3985, 0.7892, 0.8373], ["O", 0.9981, 0.5933, 0.4739], ["O", 0.2512, 0.0991, 0.5468], ["Ti", 0.924, 0.2854, 0.6261], ["Ti", 0.5305, 0.0828, 0.8305], ["O", 0.0275, 0.7825, 0.5427], ["O", 0.9524, 0.8852, 0.787], ["O", 0.0815, 0.2572, 0.6103], ["O", 0.2779, 0.475, 0.9504], ["O", 0.8287, 0.8468, 0.8865], ["Ti", 0.459, 0.4066, 0.6081], ["O", 0.9831, 0.9251, 0.4704], ["O", 0.9575, 0.7618, 0.9502], ["O", 0.127, 0.5963, 0.8693], ["O", 0.8844, 0.6154, 0.849], ["O", 0.8897, 0.0952, 0.7582], ["Ti", 0.3849, 0.9699, 0.739], ["Ti", 0.0525, 0.1341, 0.7821], ["O", 0.5943, 0.7176, 0.8694], ["O", 0.2999, 0.576, 0.5194], ["O", 0.1211, 0.4899, 0.6698], ["O", 0.5855, 0.3909, 0.7322], ["Ti", 0.5264, 0.7077, 0.6272], ["Ti", 0.2829, 0.5287, 0.8983], ["O", 0.5911, 0.2378, 0.8095], ["O", 0.1333, 0.1094, 0.4484], ["O", 0.1587, 0.6123, 0.5854]]}, "definitions": "The barrier for holes is the channel's valence edge less the insulator's, and that for electrons is the insulator's conduction edge less the channel's. By our own rule, the glass's valence edge passes over one filled level for every 20 anions, which in oxides usually puts it 0.2 to 0.7 eV under the highest, and with nitrogen can put it further. Its conduction edge passes over up to as many empty levels that are spread over fewer than ten atoms.", "run_times": ["r²SCAN and HSE06 on the channel's crystal in our DFT code (8 atoms): 120 s on 16 vCPUs (Intel Xeon).", "melt, quench and vibrations of the glass with PET-MAD, 6 runs (108 atoms): 3,238 to 3,544 s each on 4 vCPUs (AMD EPYC).", "r²SCAN relaxation of the glass in our DFT code, 6 runs (108 atoms): 211 to 749 s each on 16 vCPUs (AMD EPYC, Intel Xeon).", "levels of the glass in our DFT code, once with HSE06 and twice with dielectric-dependent PBE0, 6 runs (108 atoms): 334 to 877 s each on 16 vCPUs (AMD EPYC, Intel Xeon).", "melt and quench of the insulator on the channel with PET-MAD, 10 runs (224 atoms): 777 to 1,998 s each on 16 vCPUs (AMD EPYC, Intel Xeon).", "r²SCAN relaxation of the stack in our DFT code, 10 runs (224 atoms): 154 to 647 s each on 16 vCPUs (AMD EPYC, Intel Xeon)."]}